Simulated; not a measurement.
{"formula": "MnNbTe4", "space_group": "P2/m", "property": "one free layer's structure and bands, and the energy to peel it off the crystal", "method": {"name": "r²SCAN+rVV10", "program": "dft", "known_error": "Layers with moments or a Hubbard U are all but untested against measurement, and in our tests of r²SCAN+rVV10 on others its exfoliation energies lay within the wide scatter of measurements for three crystals and 35% under the one measurement for a fourth, and of gapless layers only graphene has been compared, whose work function it put 0.3 eV too low."}, "notes": ["Energies are for each Å² that the layer has in the crystal.", "The layer's values leave out spin–orbit coupling.", "The free layer keeps the order of spins that it has within the crystal, and no other was tried.", "r²SCAN can give a metal moments that the real one lacks, so the layer's may be false, and so may the bands that it has with them.", "The shortest contact between the crystal's layers is Te–Te.", "The layer was relaxed with about 14 Å of vacuum between its images, keeping its symmetry, and wasn't tested for distortions or unstable vibrations. Its cell is converged to about 0.3% by its stress, with any steps made between relaxations in fixed cells.", "The space group and the ground state are the bulk crystal's, as are the sizes of the errors in the later notes, though their warnings about the method hold for the layer too.", "The remaining notes are on the crystal's structure and ground state.", "r²SCAN+rVV10 can give a metal moments that are too large, or that the real one lacks, and can choose the wrong order."], "caution": "Some of these results are doubtful; see the notes after them.", "values": {"exfoliation_energy_meV_per_Å2": 22.6, "exfoliation_energy_meV_per_atom": 98, "exfoliation_energy_from_a_better_stacking_meV_per_Å2": 23.0, "layer_band_gap_eV": 0.0, "layer_states_at_fermi_level_per_eV_per_atom": 0.35, "layer_work_function_eV": 4.94, "layer_magnetic_order": "ferromagnetic", "layer_net_moment_μB_per_formula_unit": 4.01, "layer_thickness_between_outermost_nuclei_Å": 3.44, "layer_strain_when_freed_percent": {"least": -2.2, "greatest": -1.5}, "layer_spacing_in_the_crystal_Å": 6.39, "shortest_contact_between_layers_Å": 3.74}, "structure": {"free_layer": {"layer_group_in_its_standard_setting": "p2/m11", "cell": {"a": 3.719, "b": 6.733, "gamma": 90.0}, "columns": ["element", "x", "y", "height_Å", "moment_within_its_sphere_μB"], "atoms": [["Mn", 0.0, 0.0, 0.0, 3.79], ["Nb", 0.5, 0.5, 0.0, 0.53], ["Te", 0.0, 0.6737, -1.722, -0.1], ["Te", 0.5, 0.1634, -1.657, -0.12], ["Te", 0.5, 0.8366, 1.657, -0.12], ["Te", 0.0, 0.3263, 1.722, -0.1]], "relaxed_in": "r²SCAN+rVV10"}, "bulk_crystal": {"cell": {"a": 6.834, "b": 3.802, "c": 6.391, "beta": 90.52}, "sites": [["Mn", "1a", 0, 0, 0], ["Nb", "1e", 0.5, 0.5, 0], ["Te", "2m", 0.3337, 0, 0.2661], ["Te", "2n", 0.1604, 0.5, 0.752]], "relaxed_in": "r²SCAN+rVV10", "starting_structure": "a calculated one from the Alexandria database"}}, "ground_state": {"method": "r²SCAN+rVV10", "program": "dft", "energy_above_hull_meV_per_atom": 65, "magnetic_order": "ferromagnetic", "kind_of_order_is_decided_in_this_method": false}, "notes_on_the_results": {"notes": ["By an estimate from runs of rigid layers, the crystal would gain 0.4 meV/Å² by sliding its layers to another stacking.", "The remaining notes are on the crystal's structure and ground state.", "The magnetic order is undecided, since the lowest states are too close to rank with confidence."]}, "run_times": {"this_property": ["r²SCAN+rVV10 single point, 11 runs (6 atoms, spin-polarised): from 17 s (120 k-points, cell with vacuum) to 66 s (1,320 k-points) on 16 vCPUs (AMD EPYC), summing to 7.5 min.", "r²SCAN+rVV10 relaxation in a fixed cell, 5 runs (6 atoms, 120 k-points, spin-polarised, cell with vacuum): from 19 s (4 steps) to 25 s (5 steps) on 16 vCPUs (AMD EPYC), summing to 1.9 min.", "r²SCAN+rVV10 single point with band energies (6 atoms, 135 k-points, bands at 166 k-points, spin-polarised, cell with vacuum): 30 s on 16 vCPUs (AMD EPYC).", "Together these used 2.6 vCPU-hours."]}}